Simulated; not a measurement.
{"formula": "KAg11V4O16", "space_group": "Pbca", "property": "relaxed structure and ground state", "method": {"name": "LAK", "program": "VASP 6.6.1", "in_general": "The crystal is relaxed with density functional theory in VASP, a plane-wave PAW code, using LAK, a meta-GGA functional, with spin. DFT starts from a learned potential's guess (PET-MAD or PET-OMat) where that lies near the starting structure, and from the starting structure too where the guess goes far. A few collinear magnetic orders are tried wherever a moment survives, and the relaxation keeps the starting symmetry unless such an order lowers it. All this is at 0 K, for perfectly ordered crystals, without zero-point energy, spin–orbit coupling, a Hubbard U or long-range dispersion forces. VASP gives the energies, forces and stresses, and our own optimiser moves the atoms and the cell, with the stress corrected for the finite cutoff."}, "values": {"volume_Å3_per_atom": 15.4, "density_g_per_cm3": 5.68, "formation_energy_eV_per_atom": -1.506, "band_gap_eV": 1.41, "least_direct_gap_eV": 1.41, "magnetic_order": "none"}, "structure": {"cell": {"a": 10.576, "b": 17.164, "c": 10.861}, "sites": [["K", "4a", 0, 0, 0], ["Ag", "4b", 0, 0, 0.5], ["Ag", "8c", 0.0196, 0.1324, 0.2661], ["Ag", "8c", 0.0259, 0.632, 0.7893], ["Ag", "8c", 0.2224, 0.6246, 0.9902], ["Ag", "8c", 0.2209, 0.1211, 0.4716], ["Ag", "8c", 0.2466, 0.2427, 0.7449], ["V", "8c", 0.0035, 0.2353, 0.9769], ["V", "8c", 0.2384, 0.0049, 0.7322], ["O", "8c", 0.0728, 0.669, 0.4351], ["O", "8c", 0.0808, 0.0011, 0.6822], ["O", "8c", 0.0862, 0.2021, 0.5735], ["O", "8c", 0.1094, 0.1885, 0.8799], ["O", "8c", 0.1041, 0.7101, 0.1141], ["O", "8c", 0.1797, 0.0733, 0.1731], ["O", "8c", 0.1908, 0.5887, 0.6798], ["O", "8c", 0.2393, 0.0029, 0.8912]], "relaxed_in": "LAK", "starting_structure": "a measured one from the Crystallography Open Database", "before_relaxation": {"space_group": "Pbca", "cell": {"a": 10.545, "b": 16.533, "c": 10.629}, "sites": [["K", "4a", 0, 0, 0], ["Ag", "4b", 0, 0, 0.5], ["Ag", "8c", 0.0185, 0.133, 0.2771], ["Ag", "8c", 0.0263, 0.632, 0.7862], ["Ag", "8c", 0.2149, 0.6259, 0.9903], ["Ag", "8c", 0.2156, 0.1233, 0.4781], ["Ag", "8c", 0.2449, 0.2462, 0.7547], ["V", "8c", 0.0012, 0.2316, 0.9866], ["V", "8c", 0.2405, 0.001, 0.7363], ["O", "8c", 0.0813, 0.6674, 0.421], ["O", "8c", 0.0836, 0.0002, 0.6836], ["O", "8c", 0.0892, 0.2055, 0.5844], ["O", "8c", 0.104, 0.1804, 0.8909], ["O", "8c", 0.104, 0.7136, 0.1089], ["O", "8c", 0.185, 0.0844, 0.1836], ["O", "8c", 0.1846, 0.5846, 0.6779], ["O", "8c", 0.2436, 0.0029, 0.8977]]}}, "measured": ["The calculation began from the structure of COD 1509622 (Jansen and Kovalevskiy, Zeitschrift fuer Anorganische und Allgemeine Chemie, 2006, doi:10.1002/zaac.200500411)."], "notes_on_the_results": {"notes": ["Relaxed KAg₁₁V₄O₁₆: space group Pbca, 128 atoms in the primitive cell, 15.40 Å³ per atom, 5.68 g/cm³", "Neighbours: K has 10 O at 2.79 to 3.56 Å [2 more O at 3.68 Å]. Ag1 has 4 O (2 at 2.15 and 2 at 3.00 Å, the nearest two 180° apart) and 6 Ag (2 at 3.14, 2 at 3.18 and 2 at 3.23 Å). Ag2 has 4 O at 2.22 to 2.59 Å and 1 Ag at 3.09 Å [AgO₄, with angles of 90 to 165°]. Ag3 has 4 O (2 at 2.24 to 2.25 and 2 at 2.52 to 2.53 Å, the nearest two 160° apart) and 2 Ag at 3.02 and 3.10 Å [AgO₄, with angles of 89 to 160°]. Ag4 and Ag5 have 4 O at 2.28 to 2.51 Å and 2 Ag at 3.02 to 3.18 Å [AgO₄, with angles of 83 to 154°]. Ag6 has 4 O (2 at 2.26 to 2.27 and 2 at 2.61 to 2.81 Å, the nearest two 175° apart) and 1 Ag at 3.10 Å [AgO₄, with angles of 74 to 175°; 1 more O at 3.20 Å]. V1 and V2 have 4 O at 1.69 to 1.77 Å [VO₄ tetrahedron]. O1 and O6 have 1 V at 1.69 to 1.72 Å, 2 Ag at 2.22 to 2.47 Å and 1 K at 2.95 to 3.08 Å. O2 has 1 V at 1.76 Å, 3 Ag (1 at 2.15, 1 at 2.53 and 1 at 2.59 Å) and 1 K at 3.56 Å. O3 has 1 V at 1.74 Å and 3 Ag (1 at 2.25, 1 at 2.28 and 1 at 2.61 Å). O4 and O5 have 1 V at 1.73 to 1.77 Å and 3 Ag at 2.26 to 2.52 Å. O7 has 1 V at 1.72 Å, 3 Ag (1 at 2.24, 1 at 2.51 and 1 at 2.81 Å) and 1 K at 3.19 Å. O8 has 1 V at 1.73 Å, 3 Ag (1 at 2.34, 1 at 2.38 and 1 at 3.00 Å) and 1 K at 2.79 Å. The shortest Ag–V distance is 3.23 Å, K–Ag 3.62 Å and K–V 3.74 Å.", "DFT ends in this structure from the starting structure.", "Formation energy: −1.506 eV per atom, from bcc K (space group Im-3m), fcc Ag (space group Fm-3m), bcc V (space group Im-3m, antiferromagnetic in LAK, unlike the real metal) and O₂ molecules.", "Magnetism: no moments survive from a start with parallel spins.", "Band gap (LAK): 1.41 eV, direct, at Γ."]}, "run_times": {"this_calculation": ["The learned potential PET-OMat, first guess at the structure, which DFT may not use (128 atoms): 26 s on 4 vCPUs (AMD EPYC).", "VASP, LAK single point, 2 runs (128 atoms, 4 k-points, spin-polarised, light settings): 3.6 to 4.2 h each on 16 vCPUs.", "VASP, LAK single point (128 atoms, 18 k-points): 4.6 h on 32 vCPUs (AMD EPYC).", "The learned potential PET-OMat, finite-difference Hessian to precondition DFT's relaxation, 3 runs (128 atoms): 43 to 48 s each on 4 vCPUs (AMD EPYC), summing to 2.2 min.", "VASP, LAK relaxation, unfinished (128 atoms, 4 k-points): 10 h on 32 vCPUs (Intel Xeon).", "VASP, LAK relaxation, 2 runs (128 atoms, 4 k-points): 5.4 h (5 steps) and 9.3 h (12 steps) on 32 vCPUs (AMD EPYC).", "VASP, LAK single point with band energies (128 atoms, 8 k-points, bands at 37 k-points): 7.7 h on 32 vCPUs (AMD EPYC).", "Together these used 1309 vCPU-hours."]}}